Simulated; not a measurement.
{"material": "monolayer MoSe₂ on Bi(01-12)", "family": "contacts to monolayer semiconductors", "design": {"channel": "MoSe2", "contact": "Bi", "face": "(01-12)"}, "system": "monolayer MoSe₂ on Bi(01-12)", "channel": "MoSe₂", "contact": "Bi", "contact_structure": "arsenic type", "contact_face": "(01-12)", "method": "One unstrained sheet on a slab of the contact, relaxed in r²SCAN+rVV10 by our DFT code, with 0.1 eV of Gaussian smearing, from a structure that the learned potential PET-MAD had chosen and relaxed. The free sheet's HSE06 band edges, with spin–orbit shifts from r²SCAN in VASP, are placed by the electrostatic potential at the sheet's innermost atoms. The values are the cells' weighted mean.", "check_against_measurements": {"summary": "Against published spectra of 18 monolayers on clean conductors (such as those of Bruix et al.), hole barriers were 0.20 eV off (root mean square, and 0.64 at worst), and the change from one channel to another 0.13 eV off, while three monolayer transistors' electron barriers (Xing et al. and Liu et al.) were 0.16 to 0.63 eV under the calculated ones. The change from one contact to another is much less sure: in those spectra it was 0.23 eV off, no better than predicting no change (0.20), and in devices, mostly of thicker flakes that were calculated as one sheet, it was 0.34 eV off against 0.42, a gain that rests on one laboratory's series, with only 5 of 14 large calculated changes measured at half their size or more. One more measured contact gave no result, as its relaxation didn't settle. A later comparison, with one spectrum each of MoSSe, WSSe, PtTe₂, phosphorene, arsenene and PbI₂ (such as that of Sakano et al.), was worse: their hole barriers were 0.38 eV off (0.73 for phosphorene), and a change of channel 0.41 eV, against 0.73 for predicting none. Beyond those, only the dichalcogenides of Mo and W, PtSe₂, InSe and GaSe were compared. The other properties, the metallic compounds and most of the other contacts weren't.", "properties": {"electron barrier": {"bar": "missed, with an error of 0.23 eV in a change of contact in spectra, against 0.20 for predicting no change, though it met the bar in devices and, over all the spectra, for a change of channel", "least_change_taken_as_resolved": "0.45 eV"}, "hole barrier": {"bar": "missed, with an error of 0.23 eV in a change of contact in spectra, against 0.20 for predicting no change, though it met the bar in devices and, over all the spectra, for a change of channel", "least_change_taken_as_resolved": "0.45 eV"}}, "failed": {"a barrier's change between two contacts, against spectra": "an error in a change of 0.23 eV, against a bar of 0.40 and 0.20 for predicting no change, though it beat that against devices"}}, "limits": "This is an ideal, clean and static contact to an undoped sheet, unlike a metal that is evaporated straight onto one. The free sheet's edges are moved rigidly, which leaves out the contact's screening of the gap and the mixing of their states. Barriers read from transistors can be far lower. Only pure Fe, Co and Ni have spin, and no charge density wave is looked for. The sheet can shift one thin slab's work function by up to about 0.3 eV.", "definitions": "The electron barrier is the sheet's conduction edge less the Fermi level, and the hole barrier the Fermi level less its valence edge. The spacing is between the two facing planes of atoms. The work of separation parts the two without letting either relax.", "free_sheet": {"structure": "2H", "lattice_A": [3.304, 3.304], "ionisation_energy_eV": 5.622, "electron_affinity_eV": 3.817}, "values": {"electron_barrier_eV": 0.531, "hole_barrier_eV": 1.274, "work_function_of_slab_underside_eV": 4.095, "vacuum_level_change_on_adding_sheet_eV": 0.26, "rigid_work_of_separation_J_per_m2": 0.355, "spacing_between_outer_planes_A": 3.387}, "cells": [{"contact_thickness": "6 planes", "contact_strains": [0.024, -0.0046], "area_A2": 132.33, "weight": 0.5, "values": {"electron_barrier_eV": 0.739, "hole_barrier_eV": 1.066, "work_function_of_slab_underside_eV": 4.3, "vacuum_level_change_on_adding_sheet_eV": 0.265, "rigid_work_of_separation_J_per_m2": 0.356, "spacing_between_outer_planes_A": 3.451}, "largest_force_eV_per_A": 0.02, "structure_from_learned_potential": {"cell_A": [[-6.607, 0.0, 0.0], [1.652, -20.027, 0.0], [0.0, 0.0, 27.268]], "symbols": ["Mo", "Se", "Se", "Mo", "Se", "Se", "Mo", "Se", "Se", "Mo", "Se", "Se", "Mo", "Se", "Se", "Mo", "Se", "Se", "Mo", "Se", "Se", "Mo", "Se", "Se", "Mo", "Se", "Se", "Mo", "Se", "Se", "Mo", "Se", "Se", "Mo", "Se", "Se", "Mo", "Se", "Se", "Mo", "Se", "Se", "Bi", "Bi", "Bi", "Bi", "Bi", "Bi", "Bi", "Bi", "Bi", "Bi", "Bi", "Bi", "Bi", "Bi", "Bi", "Bi", "Bi", "Bi", "Bi", "Bi", "Bi", "Bi", "Bi", "Bi", "Bi", "Bi", "Bi", "Bi", "Bi", "Bi", "Bi", "Bi", "Bi", "Bi", "Bi", "Bi"], "positions_A": [[-7.238, -24.974, 18.606], [-7.237, -23.07, 20.267], [-7.234, -23.066, 16.963], [-8.891, -22.116, 18.61], [-8.892, -20.198, 20.252], [-8.89, -20.224, 16.94], [-3.937, -24.971, 18.602], [-3.933, -23.072, 20.268], [-3.931, -23.064, 16.951], [-5.582, -22.116, 18.612], [-5.585, -20.196, 20.252], [-5.588, -20.221, 16.946], [-7.24, -19.256, 18.587], [-7.238, -17.333, 20.222], [-7.231, -17.365, 16.914], [-8.888, -16.395, 18.553], [-8.886, -14.479, 20.199], [-8.884, -14.491, 16.886], [-3.933, -19.253, 18.584], [-3.93, -17.334, 20.223], [-3.932, -17.362, 16.905], [-5.581, -16.398, 18.56], [-5.583, -14.477, 20.2], [-5.579, -14.494, 16.9], [-7.236, -13.527, 18.541], [-7.237, -11.627, 20.202], [-7.235, -11.615, 16.886], [-8.886, -10.666, 18.548], [-8.884, -8.772, 20.222], [-8.884, -8.74, 16.91], [-3.928, -13.528, 18.542], [-3.931, -11.626, 20.201], [-3.933, -11.614, 16.893], [-5.586, -10.668, 18.55], [-5.582, -8.774, 20.222], [-5.577, -8.748, 16.913], [-7.232, -7.804, 18.574], [-7.237, -5.914, 20.252], [-7.24, -5.882, 16.938], [-3.929, -7.806, 18.576], [-3.936, -5.913, 20.252], [-3.933, -5.884, 16.944], [-0.2, 0.226, 13.396], [-3.263, -3.128, 13.405], [0.349, -6.47, 13.393], [-2.72, -9.814, 13.398], [0.879, -13.126, 13.398], [-2.16, -16.452, 13.407], [0.838, -16.143, 13.356], [-2.16, -19.46, 13.382], [-0.255, -2.794, 13.369], [-3.251, -6.14, 13.38], [0.282, -9.484, 13.377], [-2.726, -12.821, 13.379], [-1.847, -19.846, 10.217], [0.081, -3.156, 10.217], [-2.948, -6.494, 10.217], [0.631, -9.832, 10.217], [-2.397, -13.17, 10.217], [1.182, -16.508, 10.217], [-2.369, -16.278, 10.207], [1.21, -19.616, 10.207], [-3.47, -2.926, 10.207], [0.109, -6.264, 10.207], [-2.919, -9.602, 10.207], [0.66, -12.94, 10.207], [1.262, -19.664, 7.0], [-3.418, -2.975, 7.0], [0.161, -6.312, 7.0], [-2.867, -9.65, 7.0], [0.712, -12.988, 7.0], [-2.317, -16.326, 7.0], [0.74, -16.096, 7.044], [-2.288, -19.434, 7.044], [-0.361, -2.744, 7.044], [-3.389, -6.082, 7.044], [0.19, -9.42, 7.044], [-2.839, -12.758, 7.044]]}, "structure_after_dft": {"cell_A": [[-6.607, 0.0, 0.0], [1.652, -20.027, 0.0], [0.0, 0.0, 27.268]], "symbols": ["Mo", "Se", "Se", "Mo", "Se", "Se", "Mo", "Se", "Se", "Mo", "Se", "Se", "Mo", "Se", "Se", "Mo", "Se", "Se", "Mo", "Se", "Se", "Mo", "Se", "Se", "Mo", "Se", "Se", "Mo", "Se", "Se", "Mo", "Se", "Se", "Mo", "Se", "Se", "Mo", "Se", "Se", "Mo", "Se", "Se", "Bi", "Bi", "Bi", "Bi", "Bi", "Bi", "Bi", "Bi", "Bi", "Bi", "Bi", "Bi", "Bi", "Bi", "Bi", "Bi", "Bi", "Bi", "Bi", "Bi", "Bi", "Bi", "Bi", "Bi", "Bi", "Bi", "Bi", "Bi", "Bi", "Bi", "Bi", "Bi", "Bi", "Bi", "Bi", "Bi"], "positions_A": [[-7.236, -24.972, 18.587], [-7.232, -23.066, 20.249], [-7.235, -23.065, 16.935], [-8.886, -22.114, 18.59], [-8.889, -20.188, 20.225], [-8.885, -20.227, 16.909], [-3.932, -24.972, 18.579], [-3.93, -23.07, 20.245], [-3.925, -23.065, 16.921], [-5.579, -22.114, 18.587], [-5.58, -20.189, 20.224], [-5.586, -20.224, 16.913], [-7.236, -19.253, 18.559], [-7.235, -17.321, 20.182], [-7.232, -17.371, 16.865], [-8.886, -16.393, 18.506], [-8.885, -14.474, 20.146], [-8.885, -14.494, 16.825], [-3.93, -19.252, 18.55], [-3.928, -17.323, 20.179], [-3.932, -17.367, 16.853], [-5.58, -16.392, 18.513], [-5.581, -14.47, 20.15], [-5.581, -14.492, 16.84], [-7.234, -13.527, 18.485], [-7.237, -11.63, 20.15], [-7.235, -11.61, 16.826], [-8.886, -10.664, 18.499], [-8.881, -8.781, 20.188], [-8.885, -8.732, 16.869], [-3.929, -13.526, 18.487], [-3.929, -11.627, 20.152], [-3.934, -11.608, 16.833], [-5.584, -10.666, 18.504], [-5.582, -8.781, 20.189], [-5.576, -8.736, 16.873], [-7.231, -7.804, 18.542], [-7.234, -5.918, 20.227], [-7.239, -5.877, 16.907], [-3.928, -7.804, 18.551], [-3.934, -5.915, 20.232], [-3.931, -5.88, 16.919], [-0.214, 0.183, 13.425], [-3.25, -3.159, 13.428], [0.339, -6.499, 13.424], [-2.708, -9.838, 13.427], [0.894, -13.168, 13.427], [-2.154, -16.487, 13.428], [0.835, -16.187, 13.352], [-2.18, -19.504, 13.366], [-0.257, -2.839, 13.365], [-3.273, -6.178, 13.362], [0.28, -9.517, 13.367], [-2.724, -12.852, 13.368], [-1.847, -19.846, 10.238], [0.081, -3.156, 10.238], [-2.948, -6.494, 10.238], [0.631, -9.832, 10.238], [-2.397, -13.17, 10.238], [1.182, -16.508, 10.238], [-2.369, -16.278, 10.269], [1.21, -19.616, 10.269], [-3.47, -2.926, 10.269], [0.109, -6.264, 10.269], [-2.919, -9.602, 10.269], [0.66, -12.94, 10.269], [1.262, -19.664, 7.126], [-3.418, -2.975, 7.126], [0.161, -6.312, 7.126], [-2.867, -9.65, 7.126], [0.712, -12.988, 7.126], [-2.317, -16.326, 7.126], [0.74, -16.096, 7.093], [-2.288, -19.434, 7.093], [-0.361, -2.744, 7.093], [-3.389, -6.082, 7.093], [0.19, -9.42, 7.093], [-2.839, -12.758, 7.093]]}}, {"contact_thickness": "8 planes", "contact_strains": [0.024, -0.0046], "area_A2": 132.33, "weight": 0.5, "values": {"electron_barrier_eV": 0.324, "hole_barrier_eV": 1.481, "work_function_of_slab_underside_eV": 3.889, "vacuum_level_change_on_adding_sheet_eV": 0.255, "rigid_work_of_separation_J_per_m2": 0.354, "spacing_between_outer_planes_A": 3.322}, "largest_force_eV_per_A": 0.024, "structure_from_learned_potential": {"cell_A": [[-6.607, 0.0, 0.0], [1.652, -20.027, 0.0], [0.0, 0.0, 30.525]], "symbols": ["Mo", "Se", "Se", "Mo", "Se", "Se", "Mo", "Se", "Se", "Mo", "Se", "Se", "Mo", "Se", "Se", "Mo", "Se", "Se", "Mo", "Se", "Se", "Mo", "Se", "Se", "Mo", "Se", "Se", "Mo", "Se", "Se", "Mo", "Se", "Se", "Mo", "Se", "Se", "Mo", "Se", "Se", "Mo", "Se", "Se", "Bi", "Bi", "Bi", "Bi", "Bi", "Bi", "Bi", "Bi", "Bi", "Bi", "Bi", "Bi", "Bi", "Bi", "Bi", "Bi", "Bi", "Bi", "Bi", "Bi", "Bi", "Bi", "Bi", "Bi", "Bi", "Bi", "Bi", "Bi", "Bi", "Bi", "Bi", "Bi", "Bi", "Bi", "Bi", "Bi", "Bi", "Bi", "Bi", "Bi", "Bi", "Bi", "Bi", "Bi", "Bi", "Bi", "Bi", "Bi"], "positions_A": [[-5.698, -36.174, 21.818], [-5.696, -34.248, 23.445], [-5.696, -34.288, 20.132], [-7.348, -33.317, 21.779], [-7.348, -31.401, 23.423], [-7.345, -31.406, 20.122], [-2.397, -36.176, 21.818], [-2.394, -34.249, 23.444], [-2.39, -34.29, 20.134], [-4.044, -33.314, 21.776], [-4.044, -31.402, 23.425], [-4.041, -31.408, 20.115], [-5.693, -30.448, 21.771], [-5.698, -28.554, 23.44], [-5.698, -28.524, 20.133], [-7.353, -27.586, 21.796], [-7.349, -25.702, 23.48], [-7.344, -25.655, 20.172], [-2.394, -30.446, 21.77], [-2.395, -28.554, 23.441], [-2.395, -28.524, 20.128], [-4.045, -27.584, 21.796], [-4.044, -25.701, 23.481], [-4.043, -25.652, 20.171], [-5.697, -24.726, 21.841], [-5.702, -22.834, 23.518], [-5.703, -22.802, 20.212], [-7.356, -21.866, 21.87], [-7.352, -19.957, 23.525], [-7.349, -19.967, 20.212], [-2.392, -24.724, 21.839], [-2.398, -22.835, 23.519], [-2.4, -22.803, 20.206], [-4.049, -21.867, 21.871], [-4.048, -19.956, 23.524], [-4.046, -19.968, 20.214], [-5.701, -19.011, 21.862], [-5.7, -17.081, 23.488], [-5.699, -17.129, 20.179], [-2.394, -19.012, 21.862], [-2.395, -17.08, 23.487], [-2.394, -17.126, 20.183], [-0.19, 0.155, 16.616], [-3.176, -3.184, 16.614], [0.353, -6.523, 16.611], [-2.664, -9.854, 16.609], [0.918, -13.192, 16.609], [-2.107, -16.518, 16.612], [0.937, -16.241, 16.61], [-2.11, -19.579, 16.611], [-0.13, -2.904, 16.611], [-3.21, -6.24, 16.611], [0.376, -9.573, 16.611], [-2.653, -12.907, 16.604], [-1.847, -19.846, 13.581], [0.081, -3.156, 13.581], [-2.948, -6.494, 13.581], [0.631, -9.832, 13.581], [-2.397, -13.17, 13.581], [1.182, -16.508, 13.581], [-2.369, -16.278, 13.58], [1.21, -19.616, 13.58], [-3.47, -2.926, 13.58], [0.109, -6.264, 13.58], [-2.919, -9.602, 13.58], [0.66, -12.94, 13.58], [1.262, -19.664, 10.035], [-3.418, -2.975, 10.035], [0.161, -6.312, 10.035], [-2.867, -9.65, 10.035], [0.712, -12.988, 10.035], [-2.317, -16.326, 10.035], [0.74, -16.096, 10.027], [-2.288, -19.434, 10.027], [-0.361, -2.744, 10.027], [-3.389, -6.082, 10.027], [0.19, -9.42, 10.027], [-2.839, -12.758, 10.027], [-2.236, -19.482, 7.01], [-0.309, -2.793, 7.01], [-3.337, -6.131, 7.01], [0.242, -9.469, 7.01], [-2.787, -12.807, 7.01], [0.792, -16.145, 7.01], [-2.758, -15.914, 7.0], [0.821, -19.252, 7.0], [-3.859, -2.563, 7.0], [-0.28, -5.901, 7.0], [-3.309, -9.239, 7.0], [0.27, -12.576, 7.0]]}, "structure_after_dft": {"cell_A": [[-6.607, 0.0, 0.0], [1.652, -20.027, 0.0], [0.0, 0.0, 30.525]], "symbols": ["Mo", "Se", "Se", "Mo", "Se", "Se", "Mo", "Se", "Se", "Mo", "Se", "Se", "Mo", "Se", "Se", "Mo", "Se", "Se", "Mo", "Se", "Se", "Mo", "Se", "Se", "Mo", "Se", "Se", "Mo", "Se", "Se", "Mo", "Se", "Se", "Mo", "Se", "Se", "Mo", "Se", "Se", "Mo", "Se", "Se", "Bi", "Bi", "Bi", "Bi", "Bi", "Bi", "Bi", "Bi", "Bi", "Bi", "Bi", "Bi", "Bi", "Bi", "Bi", "Bi", "Bi", "Bi", "Bi", "Bi", "Bi", "Bi", "Bi", "Bi", "Bi", "Bi", "Bi", "Bi", "Bi", "Bi", "Bi", "Bi", "Bi", "Bi", "Bi", "Bi", "Bi", "Bi", "Bi", "Bi", "Bi", "Bi", "Bi", "Bi", "Bi", "Bi", "Bi", "Bi"], "positions_A": [[-5.7, -36.176, 21.784], [-5.695, -34.24, 23.402], [-5.704, -34.298, 20.078], [-7.352, -33.318, 21.736], [-7.351, -31.396, 23.37], [-7.348, -31.423, 20.06], [-2.4, -36.176, 21.788], [-2.401, -34.24, 23.404], [-2.392, -34.3, 20.082], [-4.047, -33.313, 21.722], [-4.045, -31.396, 23.366], [-4.046, -31.409, 20.046], [-5.698, -30.449, 21.71], [-5.701, -28.557, 23.383], [-5.7, -28.524, 20.064], [-7.353, -27.587, 21.736], [-7.347, -25.714, 23.439], [-7.348, -25.648, 20.116], [-2.394, -30.448, 21.706], [-2.397, -28.558, 23.382], [-2.4, -28.52, 20.059], [-4.049, -27.584, 21.74], [-4.046, -25.709, 23.44], [-4.039, -25.638, 20.13], [-5.698, -24.724, 21.801], [-5.707, -22.843, 23.494], [-5.7, -22.798, 20.17], [-7.352, -21.866, 21.84], [-7.344, -19.959, 23.502], [-7.352, -19.965, 20.174], [-2.39, -24.724, 21.807], [-2.395, -22.838, 23.494], [-2.408, -22.795, 20.185], [-4.055, -21.868, 21.855], [-4.052, -19.954, 23.507], [-4.038, -19.968, 20.195], [-5.699, -19.009, 21.832], [-5.702, -17.076, 23.459], [-5.7, -17.13, 20.136], [-2.391, -19.013, 21.851], [-2.395, -17.072, 23.466], [-2.4, -17.139, 20.166], [-0.222, 0.159, 16.8], [-3.188, -3.192, 16.796], [0.328, -6.54, 16.795], [-2.663, -9.85, 16.8], [0.903, -13.192, 16.802], [-2.112, -16.507, 16.786], [0.921, -16.231, 16.451], [-2.141, -19.561, 16.458], [-0.158, -2.888, 16.455], [-3.24, -6.236, 16.455], [0.368, -9.575, 16.452], [-2.674, -12.892, 16.449], [-1.847, -19.846, 13.444], [0.081, -3.156, 13.444], [-2.948, -6.494, 13.444], [0.631, -9.832, 13.444], [-2.397, -13.17, 13.444], [1.182, -16.508, 13.444], [-2.369, -16.278, 13.773], [1.21, -19.616, 13.773], [-3.47, -2.926, 13.773], [0.109, -6.264, 13.773], [-2.919, -9.602, 13.773], [0.66, -12.94, 13.773], [1.262, -19.664, 10.266], [-3.418, -2.975, 10.266], [0.161, -6.312, 10.266], [-2.867, -9.65, 10.266], [0.712, -12.988, 10.266], [-2.317, -16.326, 10.266], [0.74, -16.096, 9.89], [-2.288, -19.434, 9.89], [-0.361, -2.744, 9.89], [-3.389, -6.082, 9.89], [0.19, -9.42, 9.89], [-2.839, -12.758, 9.89], [-2.236, -19.482, 6.878], [-0.309, -2.793, 6.878], [-3.337, -6.131, 6.878], [0.242, -9.469, 6.878], [-2.787, -12.807, 6.878], [0.792, -16.145, 6.878], [-2.758, -15.914, 7.264], [0.821, -19.252, 7.264], [-3.859, -2.563, 7.264], [-0.28, -5.901, 7.264], [-3.309, -9.239, 7.264], [0.27, -12.576, 7.264]]}}], "run_times": ["starting structure from the learned potential PET-MAD, 2 runs (78 to 90 atoms): 48 to 50 s each on 16 vCPUs (AMD EPYC).", "r²SCAN+rVV10 relaxation in our DFT code, 2 runs (78 to 90 atoms): 1,412 to 3,582 s each on 16 vCPUs (AMD EPYC).", "r²SCAN+rVV10 single point in our DFT code, 2 runs (78 to 90 atoms): 97 to 150 s each on 60 vCPUs (AMD EPYC).", "r²SCAN+rVV10 single points on the whole and its two parts in our DFT code (78 atoms): 188 s on 16 vCPUs (AMD EPYC).", "r²SCAN+rVV10 single points on the whole and its two parts in our DFT code (90 atoms): 395 s on 16 vCPUs (AMD EPYC)."]}